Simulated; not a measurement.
{"formula": "V2Ru3Ir3", "space_group": "Pm", "property": "optical response and colour of a metal", "method": {"name": "r²SCAN", "program": "dft", "known_error": "In our tests on 21 metals, its reflectance near 633 nm missed the measured one by 4 percentage points in the median, but by 19 to 28 in copper, TiN and AuAl₂, and in an earlier test by 38 in VN."}, "notes": ["The spectrum is that of independent particles, without local fields or spin–orbit coupling. The free electrons' damping isn't calculated, but taken as 0.1 eV. The transitions between bands are smeared by 0.1 eV, and their lifetimes, which would smooth peaks and dips, are left out.", "A reflectance is a flat surface's at normal incidence, and the colour is that of its mirror reflection in daylight. They and ε are means over polarisations. The film is free-standing and has that mean ε, and the sunlight is AM1.5G. The sphere is far smaller than the wavelength, and a value for a range is a mean over photon energy.", "The lowest plasmon is taken as the first energy at which ε₁ rises through zero with an ε₂ under 2, or under 5 if that zero is sharp. The strongest peak of energy loss can lie far higher. Over 8 eV ε₁ often grazes zero, so the plasmon can be many eV wide, and another zero could have counted. Its energy hasn't been tested against measurement."], "structure": {"cell": {"a": 5.411, "b": 4.281, "c": 5.421, "beta": 119.95}, "sites": [["V", "1a", 0, 0, 0], ["V", "1b", 0.3428, 0.5, 0.6733], ["Ru", "1a", 0.5053, 0, 0.9978], ["Ru", "1a", 0.5075, 0, 0.5124], ["Ru", "1b", 0.8366, 0.5, 0.6754], ["Ir", "1a", 0.0069, 0, 0.5066], ["Ir", "1b", 0.3358, 0.5, 0.1678], ["Ir", "1b", 0.8359, 0.5, 0.1646]], "relaxed_in": "r²SCAN", "starting_structure": "a calculated one from the Open Quantum Materials Database"}, "values": {"unscreened_plasma_energy_of_free_electrons_eV": 4.18, "least_unscreened_plasma_energy_over_polarisations_eV": 3.81, "polarisation_of_plasmon_and_onset": "in the direction in which the crystal conducts best", "lowest_plasmon_eV": 11.08, "interband_onset_eV": null, "reflectance_percent": {"450 nm": 71, "550 nm": 66, "633 nm": 63, "650 nm": 63}, "permittivity_at_633_nm": {"ε1": 15, "ε2": 45}, "interband_ε2": {"0.5 eV": 124, "0.75 eV": 59, "1 eV": 39, "1.25 eV": 47, "1.5 eV": 48, "2 eV": 46, "3 eV": 36, "5 eV": 11}, "colour_CIELAB": {"L*": 85, "a*": -1, "b*": -4, "C*": 4}, "sunlight_absorbed_by_an_opaque_piece_percent": 33, "daylight_through_a_10_nm_film_percent": 7, "width_of_hyperbolic_range_eV": 0.0, "absorption_of_a_small_sphere_in_water_um2_per_um3": {"400 to 700 nm": 5.2, "700 to 1350 nm": 2.7}, "mean_interband_ε2_from_800_to_2500_nm": 56}, "ground_state": {"method": "r²SCAN", "program": "dft", "energy_above_hull_meV_per_atom": 3, "magnetic_order": "none"}, "notes_on_the_results": {"notes": ["The free electrons' plasma energy is 4.18 eV (4.8 along b, 3.9 at 6° from c and 3.8 nearly perpendicular to the bc plane). The plasmon is given for light polarised in the direction in which the crystal conducts best. That polarisation's ε₁ first rises through zero at 1.19 eV, but with an ε₂ of 34 that is too damped to count as a plasmon. The lowest zero that is sharp, or has little loss, is the plasmon at 11.08 eV.", "Up to 8 eV, the mean ε₂ of the transitions between bands has a local peak of 57 at 2.4 eV. For light polarised in the direction in which the crystal conducts best, the ε₂ of the transitions between bands is already over 1 at 0.3 eV, the lowest energy that is looked at, so no onset is given. A clear window, in which it stays under 1 just above the plasmon, is looked for only where the plasmon lies under 5 eV.", "At 633 nm, depending on the polarisation, the reflectance runs from 61 to 68%, a contrast of 7 points.", "The absorption of a small sphere of it in water has no strong, clear peak between 0.5 and 5 eV, but rises to 36 μm² per μm³ by 5 eV. The sphere's plasmon needs ε₁ near −3.5 and a small ε₂.", "From 0.85 eV to 1.18 eV, ε₁ is negative for one polarisation and positive for another, and that is the widest of several such stretches. But to count as hyperbolic it has to be larger in size than ε₂ in both, and no such range is 0.05 eV wide. Within that stretch it comes nearest at 1.03 eV, where ε is −18 + 39i along b and 18 + 39i nearly perpendicular to the ab plane."]}, "run_times": {"this_property": ["r²SCAN single point with independent-particle optics (8 atoms, 576 k-points, 288-point k-mesh for the optics, 139 bands, k·p interpolation between the k-points): 2.6 min on 4 vCPUs (AMD EPYC)."]}}